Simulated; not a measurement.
{"formula": "Ca2CuRuO6", "space_group": "C2", "property": "relaxed structure and formation energy", "method": {"name": "r²SCAN+U (U = 3 eV on Cu)", "program": "dft", "known_error": "On oxides, oxysalts and halides of mono- and divalent Cu in our tests, each left out of the fit of its elements' energies, it missed measured formation enthalpies by 0.02 eV per atom on average. Its competing phases and elements may have used any of our builds. Put on one zero, their energies agreed within 0.13 meV per atom in nine of ten, but about one magnetic run in fifty ended in another state."}, "notes": ["A learned potential took the relaxation's first steps, and DFT finished it. No distortion of lower symmetry was looked for, except any that an order of spins or orbitals brings, so the crystal may be unstable against one.", "The hull is built from a list of measured and predicted phases of these elements, in the same method. Most of those were relaxed by a learned potential and then loosely by DFT, which in a few left the potential's cell as it was.", "The energies of the metals with a U, and of O₂, F₂ and Cl₂, each have a shift that is fitted to measured formation enthalpies.", "A label such as O1 counts that element's sites, in the structure's order.", "The crystal's structure is within 0.1 Å of space group C2/m.", "The formation energy is relative to fcc Ca, Cu's fitted energy, hcp Ru and O₂'s fitted energy.", "Our list of phases has no other structure of this formula, so none was compared.", "The calculation leaves out spin–orbit coupling, which is strong on Ru, and can change or remove the moments, and with them the order and any gap.", "r²SCAN+U can choose the wrong magnetic order, or give one to a crystal that really has none."], "caution": "Some of these results are doubtful; see the notes after them.", "structure": {"cell": {"a": 9.292, "b": 5.403, "c": 5.479, "beta": 125.62}, "sites": [["Ca", "4c", 0.2502, 0, 0.2639], ["Cu", "2a", 0, 0.4973, 0], ["Ru", "2b", 0, 0.9966, 0.5], ["O", "4c", 0.0549, 0.2445, 0.3131], ["O", "4c", 0.0558, 0.7503, 0.3104], ["O", "4c", 0.2453, 0.9896, 0.8424]], "relaxed_in": "r²SCAN+U (U = 3 eV on Cu)", "before_relaxation": {"source": "a calculated one from the Alexandria database", "space_group": "C2", "cell": {"a": 9.485, "b": 5.472, "c": 5.505, "beta": 125.11}, "sites": [["Ca", "4c", 0.2493, 0, 0.2673], ["Cu", "2a", 0, 0.4868, 0], ["Ru", "2b", 0, 0.9817, 0.5], ["O", "4c", 0.0545, 0.2367, 0.3208], ["O", "4c", 0.0614, 0.7416, 0.306], ["O", "4c", 0.2377, 0.9436, 0.8389]]}}, "values": {"formation_energy_eV_per_atom": -1.95, "energy_above_hull_meV_per_atom": 56, "band_gap_eV": 0.0, "states_at_fermi_level_per_eV_per_atom": 0.08, "unenhanced_sommerfeld_coefficient_mJ_per_K2_per_mol_of_atoms": 0.18, "density_g_per_cm3": 5.06, "volume_Å3_per_atom": 11.18, "magnetic_order": "ferrimagnetic", "kind_of_order_is_decided_in_this_method": true, "net_moment_μB_per_formula_unit": 1.0, "dimensions_of_bonding": 3, "is_polar": false, "nearest_neighbours_Å": {"Ru–O": 1.93, "Cu–O": 1.99, "Ca–O": 2.28}, "neighbours": {"Ca": "11 O (5 at 2.28 to 2.38 and 6 at 2.71 to 3.06 Å) [1 more O at 3.20 Å]", "Cu": "6 O (2 at 1.99, 2 at 2.00 and 2 at 2.01 Å) [CuO₆ octahedron, angles 86 to 94°]", "Ru": "6 O (4 at 1.93 and 2 at 1.94 Å) [RuO₆ octahedron]", "O1": "1 Ru at 1.93 Å, 1 Cu at 2.01 Å (Ru–O–Cu 156°) and 2 Ca at 2.38 Å", "O2": "1 Ru at 1.94 Å, 1 Cu at 2.00 Å (Ru–O–Cu 155°) and 4 Ca (2 at 2.37 to 2.38 and 2 at 3.02 to 3.06 Å)", "O3": "1 Ru at 1.93 Å, 1 Cu at 1.99 Å (Ru–O–Cu 148°) and 3 Ca (1 at 2.28, 1 at 2.71 and 1 at 2.82 Å)"}, "shortest_distances_of_other_pairs_Å": {"Ca–Ru": 3.25, "Ca–Cu": 3.28, "Ca–Ca": 3.74, "Cu–Ru": 3.78}, "lowest_mixture_of_other_formulas": [{"formula": "Ca4Ru2O9", "space_group": "P2_1/c", "share_of_atoms": 0.5, "formation_energy_eV_per_atom": -2.449, "structure_is_by_analogy": true}, {"formula": "CaCu2O4", "space_group": "I4_1/a", "share_of_atoms": 0.233, "formation_energy_eV_per_atom": -1.479, "structure_is_from": "the Materials Project"}, {"formula": "CaRuO4", "space_group": "Pbcn", "share_of_atoms": 0.2, "formation_energy_eV_per_atom": -1.915, "structure_is_from": "OQMD"}, {"formula": "CuO", "space_group": "C2/c", "share_of_atoms": 0.067, "formation_energy_eV_per_atom": -0.813, "structure_is_from": "the Materials Project"}], "energy_above_that_mixture_meV_per_atom": 56}, "notes_on_the_results": {"notes": ["The states at the Fermi level are averaged over about 0.1 eV. Its bands overlap so little that this average may be what gives it most of them, so they and the Sommerfeld coefficient are only rough.", "Through its 11 O, Ca shares faces with 4 Ca, 3 Cu and 3 Ru, edges with 2 Ca, 1 Cu and 1 Ru, and corners with 10 Ca. Through its 6 O, Cu shares faces with 6 Ca, edges with 2 Ca, and corners with 6 Ru. Through its 6 O, Ru shares faces with 6 Ca, edges with 2 Ca, and corners with 6 Cu.", "Occupations of the d shells' natural orbitals, out of 1 for each spin, with U = 3 eV on Cu: Cu, majority 0.99 × 3, 0.98 × 2 and minority 1.00 × 2, 0.99, 0.66, 0.51.", "The electrons with a U may settle in several states, and this is the lowest that a search found in this cell.", "It has no gap, as the valence and conduction bands overlap, by at least 0.05 eV.", "The crystal comes out as a metal with its U, which suits insulators: a U favours moments, and an order of charges or orbitals that would open a gap can be missed."]}, "run_times": {"relaxation_and_ground_state": ["The learned potential PET-MAD, first guess at the structure, which DFT may not use (10 atoms): 12 s on 4 vCPUs (AMD EPYC).", "r²SCAN+U single point, 14 runs (10 atoms): from 5 s (48 k-points, spin-polarised, light settings) to 27 s (72 k-points, spin-polarised) on 4 vCPUs (AMD EPYC), summing to 3.3 min.", "r²SCAN+U single point, 8 runs (spin-polarised): from 10 s (20 atoms, 108 k-points, light settings) to 26 s (10 atoms, 9×9×9 k-mesh) on 16 vCPUs (AMD EPYC), summing to 2.1 min.", "r²SCAN+U search for the lowest filling of the orbitals, 3 runs (10 atoms, 3×3×3 k-mesh, spin-polarised, light settings): 5 to 13 s each on 4 vCPUs (AMD EPYC), summing to 31 s.", "r²SCAN+U relaxation, 8 runs (spin-polarised): from 27 s (10 atoms, 7×7×7 k-mesh, 8 steps) to 2.3 min (20 atoms, 196 k-points, 13 steps) on 16 vCPUs (AMD EPYC), summing to 8.4 min.", "r²SCAN+U single point with band energies, 3 runs (10 atoms, 810 k-points, spin-polarised): from 24 s (bands at 16 k-points) to 53 s (bands at 476 k-points) on 16 vCPUs (AMD EPYC), summing to 1.7 min.", "Together these used 3.5 vCPU-hours."]}}